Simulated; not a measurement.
{"formula": "CsAg2MnCl6", "space_group": "P-1", "property": "plasma frequency and Fermi velocity", "method": {"name": "r²SCAN+U+rVV10 (U = 1.7 eV on Mn)", "program": "The DFT code and BoltzTraP2 26.3.1", "known_error": "In our tests on 28 metals, its plasma frequencies missed the measured ones by 13% in the median and were mostly too high, most of all in the magnets Fe and FeSn, at 1.7 and 2.6 times the measured."}, "notes": ["BoltzTraP2 interpolated the bands from 1404 irreducible k-points. The sums over the Fermi surface are at 300 K, without spin–orbit coupling. The plasma frequency is Drude's, unscreened. All electrons are taken to have one mean free path λ, which isn't calculated. Correlations that make electrons heavier are left out.", "These figures depend on the U, and this method can leave a real Mott insulator metallic.", "These are the figures of the magnetic order that is given, and can change much with that order.", "The remaining notes are on the crystal's structure and ground state.", "r²SCAN+U+rVV10 can choose the wrong magnetic order, or give one to a crystal that really has none."], "caution": "Some of these results are doubtful; see the notes after them.", "structure": {"cell": {"a": 6.514, "b": 6.456, "c": 8.947, "alpha": 87.29, "beta": 66.58, "gamma": 62.94}, "sites": [["Cs", "1a", 0, 0, 0], ["Ag", "2i", 0.3353, 0.8211, 0.4974], ["Mn", "1g", 0, 0.5, 0.5], ["Cl", "2i", 0.1711, 0.5683, 0.6901], ["Cl", "2i", 0.1526, 0.7487, 0.3134], ["Cl", "2i", 0.4351, 0.132, 0.3363]], "relaxed_in": "r²SCAN+U+rVV10 (U = 1.7 eV on Mn)", "starting_structure": "a calculated one from the Alexandria database"}, "values": {"plasma_frequency_eV": 0.37, "rms_fermi_velocity_1e5_m_per_s": 0.81, "resistivity_times_mean_free_path_1e-16_ohm_m2": 342, "lowest_plasma_frequency_eV": 0.07, "highest_plasma_frequency_eV": 0.62, "resistivity_times_mean_free_path_along_best_axis_1e-16_ohm_m2": 133, "resistivity_times_mean_free_path_along_worst_axis_1e-16_ohm_m2": null}, "ground_state": {"method": "r²SCAN+U+rVV10", "program": "dft", "energy_above_hull_meV_per_atom": 71, "magnetic_order": "antiferromagnetic"}, "notes_on_the_results": {"notes": ["The plasma frequency is 0.62 eV along [110], 0.16 at 13° from [1−10] and 0.07 at 13° from the normal to the ab plane, with a root mean square of 0.37. On their own k-mesh, these sums have 0.24 states per eV and atom at the Fermi level.", "The resistivity times λ is 133 × 10⁻¹⁶ Ω m² along [110], 991 at 17° from [1−10] and 4000 at 17° from the normal to the ab plane, with a harmonic mean of 342. A product of over 999 isn't given as a value, since it is only rough, and the k-mesh's noise can make it far too low.", "A plasma frequency under 0.2 eV may be mostly the k-mesh's noise.", "The remaining notes are on the crystal's structure and ground state.", "The crystal's relaxation moved far from the starting structure.", "The crystal comes out as a metal with its U, which suits insulators: a U favours moments, and an order of charges or orbitals that would open a gap can be missed."]}, "run_times": {"this_property": ["r²SCAN+U+rVV10 single point with band energies, 11 runs (20 atoms, 160 k-points, spin-polarised): from 1.8 min (bands at 176 k-points) to 3.3 min (bands at 320 k-points) on 16 vCPUs (Intel Xeon), summing to 30 min.", "BoltzTraP2, band interpolation and Boltzmann transport, 4 runs (20 atoms, 10 bands): from 2 s (71 irreducible k-points) to 12 s (1,404 irreducible k-points) on 4 vCPUs (AMD EPYC), summing to 20 s.", "Together these used 7.9 vCPU-hours."]}}